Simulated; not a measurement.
{"formula": "Zr4CuSi", "space_group": "P4/mcc", "property": "Bader charges", "method": {"name": "r²SCAN, with Bader's analysis of the density", "program": "our DFT code", "known_error": "In our tests on over 100 crystals, our DFT code's and VASP's mean charges of an element differed by 0.01 e in the median, and by about 0.3 e at most, in perchlorates, where our DFT code's match a calculation with all the electrons."}, "notes": ["A Bader charge is not an oxidation state: in a salt it's usually smaller, and in an alloy it also counts how the atoms share the space.", "Our own script averages the atoms' charges, and gives any maximum of the density on a bond between two like atoms of a non-metal or metalloid to those atoms.", "Electrons between the atoms, as in an electride, count as an atom's unless the density has a maximum there."], "caution": "The crystal's structure or ground state is in some doubt; see the notes after the results.", "values": {"mean_charges_e": {"Zr": 0.75, "Cu": -1.36, "Si": -1.66}, "mean_basin_volumes_Å3": {"Zr": 18.7, "Cu": 19.4, "Si": 21.4}}, "structure": {"cell": {"a": 6.642, "c": 5.246}, "sites": [["Zr", "8m", 0.1569, 0.3455, 0], ["Cu", "2a", 0, 0, 0.25], ["Si", "2c", 0.5, 0.5, 0.25]], "relaxed_in": "r²SCAN", "starting_structure": "a calculated one from the Alexandria database"}, "ground_state": {"method": "r²SCAN", "program": "our DFT code", "energy_above_hull_meV_per_atom": 38, "magnetic_order": "ferromagnetic", "kind_of_order_is_decided_in_this_method": false}, "notes_on_the_results": {"notes": ["The remaining notes are on the crystal's structure and ground state.", "The magnetic order is undecided, since the lowest states are too close to rank with confidence. DFT often gives a metal weak moments that the real one lacks, so this one's may not be real."]}, "run_times": {"this_property": ["Our DFT code, r²SCAN single point with Bader charges (12 atoms, 384 k-points, spin-polarised): 46 s on 16 vCPUs (AMD EPYC)."]}}